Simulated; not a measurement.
{"formula": "CuFe2(PO4)3", "space_group": "R-3c", "property": "effective masses", "method": {"name": "r²SCAN+U without spin–orbit coupling or phonons, as the bare bands' conductivity masses, averaged over each edge's carriers at 300 K", "program": "The DFT code and BoltzTraP2 26.3.1"}, "notes": ["A carrier's mass is the harmonic mean over directions.", "The distance to the next band is the least at one k-point, among the states within 0.1 eV of the edge.", "The moments are held in their order, which a real crystal may have lost at 300 K. Another order, even of nearly the same energy, can halve or double a heavy mass.", "These masses can depend strongly on the U, and with the same U two codes differed by a quarter in one of our tests. Real carriers in such a crystal may hop as small polarons, which are left out.", "Coordinates of k are in the reciprocal axes of the conventional cell.", "The remaining notes are on the crystal's structure and ground state.", "r²SCAN binds monovalent Cu in oxides too weakly against divalent Cu and the metal, by about 0.1 eV for each Cu atom in our test against measurement. So it makes Cu₂O unstable against CuO and Cu, though the real one is stable.", "r²SCAN+U can choose the wrong magnetic order, or give one to a crystal that really has none."], "caution": "Some of these results are doubtful; see the notes after them.", "values": {"electron_mass_mₑ": 4.5, "electron_masses_by_direction_mₑ": {"in the ab plane": 6.0, "along c": 3.0}, "electron_density_of_states_mass_mₑ": 11, "effective_density_of_conduction_states_at_300_K_per_cm3": 9e+20, "conduction_bottom_at": "zone-boundary point k = (0.5, 0, 0.5)", "distance_to_the_next_conduction_band_of_its_spin_eV": 0.0, "hole_mass_mₑ": 3.0, "hole_masses_by_direction_mₑ": {"in the ab plane": 2.1, "along c": 14}, "hole_density_of_states_mass_mₑ": 5.4, "effective_density_of_valence_states_at_300_K_per_cm3": 3.1e+20, "valence_top_at": "near k = (0, 0, 0.71)", "distance_to_the_next_valence_band_of_its_spin_eV": 0.0}, "structure": {"cell": {"a": 8.536, "c": 20.286}, "sites": [["Cu", "6b", 0, 0, 0], ["Fe", "12c", 0, 0, 0.1449], ["P", "18e", 0.2974, 0, 0.25], ["O", "36f", 0.0115, 0.2041, 0.3116], ["O", "36f", 0.013, 0.1778, 0.9266]], "relaxed_in": "r²SCAN+U (U = 2.5 eV on Fe)", "starting_structure": "a calculated one from the Materials Project"}, "ground_state": {"method": "r²SCAN+U", "program": "dft", "energy_above_hull_meV_per_atom": 68, "magnetic_order": "antiferromagnetic"}, "notes_on_the_results": {"notes": ["HSE06 puts the valence top at zone-boundary point k = (0.5, 0, 0.5), so the holes' masses may differ from these.", "The gap of these bands, 0.37 eV, is well under HSE06's, 1.09, but HSE06 can overstate the gaps of such compounds, so either may be the nearer.", "The real crystal may be a metal, without these band edges.", "The remaining notes are on the crystal's structure and ground state.", "The crystal has moments on Cu, which has no U, and in our tests on such compounds the gap in r²SCAN+U was typically a third of HSE06's."], "on_the_method": {"known_error": "We have no test on magnets or on bands as narrow as its electrons', whose masses depend strongly on the functional and the U, and whose real carriers often hop as small polarons."}}, "run_times": {"this_property": ["r²SCAN+U single point with band energies, 6 runs (36 atoms, 98 k-points, spin-polarised): from 18 s (bands at 1 k-point) to 2.8 min (bands at 320 k-points) on 16 vCPUs (AMD EPYC), summing to 9.3 min.", "BoltzTraP2, band interpolation and Boltzmann transport (36 atoms, 20 bands, 447 irreducible k-points): 8 s on 4 vCPUs (AMD EPYC).", "Together these used 2.5 vCPU-hours."]}}